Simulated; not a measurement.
{"series": "The ions of Zr(OH2)X4, in the gas", "what_changes": "the ligand X", "about": "These values are gathered from the members' own records, and the series may have further members that aren't given here. A pair of members is compared in the methods that have both. The methods disagree on it if two put it in opposite orders, each by more than any stated margin, and it's otherwise too close to tell if one is within that margin. Signs are counted likewise. A percentage is null where the mean size is within the margin. Agreement between methods doesn't show that they're right.", "quantities": [{"quantity": "the vertical ionisation energy, in eV", "methods_and_checks": ["Single points in PySCF, in a triple-zeta basis with diffuse functions (quadruple zeta for CCSD(T)), on ωB97X-D3(BJ) structures, with a shared spin–orbit shift and, unless the value is vertical, zero-point energy. A member may never have been made. The check that follows covers only the members that are marked as within it. On 24 measured vertical ionisation energies of transition metals' compounds (d⁰ and d¹⁰ halides and oxides, metallocenes and two carbonyls), ωB97M-V is off by a mean of 0.22 eV (2.3%), which passes the limit of 5% that was set beforehand, as do its trends."], "members": [{"member": "ZrF4(OH2) (X = F)", "note": "ωB97M-V is 0.41 eV from CCSD(T) for this value, so the main value is unsure.", "ωB97M-V": 13.79, "PBE0-D3(BJ)": 13.19, "r²SCAN-D4": 12.54, "B2GP-PLYP-D3(BJ)": 14.2, "CCSD(T)": 14.2}, {"member": "ZrCl4(OH2) (X = Cl)", "ωB97M-V": 11.27, "PBE0-D3(BJ)": 10.85, "r²SCAN-D4": 10.56, "B2GP-PLYP-D3(BJ)": 11.23, "CCSD(T)": 11.32}, {"member": "Zr(OMe)4(OH2) (X = OMe, methoxo)", "ωB97M-V": 9.59, "PBE0-D3(BJ)": 8.95, "r²SCAN-D4": 8.48, "B2GP-PLYP-D3(BJ)": 9.66}], "agreement": {"margin": 0.05, "all methods": {"on_each_member's_sign": {"agree": 3, "disagree": 0}, "on_each_pair's_order": {"agree": 3, "disagree": 0}}, "PBE0-D3(BJ) against ωB97M-V": {"on_each_member's_sign": {"agree": 3, "disagree": 0}, "on_each_pair's_order": {"agree": 3, "disagree": 0}, "mean_difference": -0.553, "mean_absolute_difference_as_percent_of_the_mean_size": 4.8, "mean_absolute_difference_in_changes_between_members_as_percent_of_their_mean_size": 5.2}, "r²SCAN-D4 against ωB97M-V": {"on_each_member's_sign": {"agree": 3, "disagree": 0}, "on_each_pair's_order": {"agree": 3, "disagree": 0}, "mean_difference": -1.02, "mean_absolute_difference_as_percent_of_the_mean_size": 8.9, "mean_absolute_difference_in_changes_between_members_as_percent_of_their_mean_size": 12.9}, "B2GP-PLYP-D3(BJ) against ωB97M-V": {"on_each_member's_sign": {"agree": 3, "disagree": 0}, "on_each_pair's_order": {"agree": 3, "disagree": 0}, "mean_difference": 0.147, "mean_absolute_difference_as_percent_of_the_mean_size": 1.5, "mean_absolute_difference_in_changes_between_members_as_percent_of_their_mean_size": 10.7}, "CCSD(T) against ωB97M-V": {"on_each_member's_sign": {"agree": 2, "disagree": 0}, "on_each_pair's_order": {"agree": 1, "disagree": 0}, "mean_difference": 0.23, "mean_absolute_difference_as_percent_of_the_mean_size": 1.8, "mean_absolute_difference_in_changes_between_members_as_percent_of_their_mean_size": 14.3}}}, {"quantity": "the adiabatic ionisation energy, in eV", "methods_and_checks": ["Single points in PySCF, in a triple-zeta basis with diffuse functions (quadruple zeta for CCSD(T)), on ωB97X-D3(BJ) structures, with a shared spin–orbit shift and, unless the value is vertical, zero-point energy. A member may never have been made. Each ion has the lowest form that any start reached. Other isomers weren't searched for, and may lie lower. The check that follows covers only the members that are marked as within it. On 23 measured adiabatic ionisation energies of transition metals' compounds (small oxides, carbonyls, Cp compounds and three monofluorides), ωB97M-V is off by a mean of 0.22 eV (2.9%), which passes the limit of 5% that was set beforehand, as do its trends."], "members": [{"member": "ZrF4(OH2) (X = F)", "note": "ZrF4(OH2)⁺ has 1 stretched or broken Zr–O bond (4.40 Å). Without the long bond, its pieces are ZrF4 (Hirshfeld charge +0.40) and OH2 (Hirshfeld charge +0.60). DFT tends to favour such a sharing of the charge falsely. So this value isn't comparable with an intact ion's.", "ωB97M-V": 11.81, "PBE0-D3(BJ)": 11.6, "r²SCAN-D4": 11.61, "B2GP-PLYP-D3(BJ)": 11.82, "CCSD(T)": 11.9}, {"member": "ZrCl4(OH2) (X = Cl)", "ωB97M-V": 10.17, "PBE0-D3(BJ)": 9.98, "r²SCAN-D4": 9.95, "B2GP-PLYP-D3(BJ)": 10.15, "CCSD(T)": 10.26}, {"member": "Zr(OMe)4(OH2) (X = OMe, methoxo)", "ωB97M-V": 8.29, "PBE0-D3(BJ)": 8.14, "r²SCAN-D4": 8.04, "B2GP-PLYP-D3(BJ)": 8.33}], "agreement": {"margin": 0.05, "all methods": {"on_each_member's_sign": {"agree": 3, "disagree": 0}, "on_each_pair's_order": {"agree": 3, "disagree": 0}}, "PBE0-D3(BJ) against ωB97M-V": {"on_each_member's_sign": {"agree": 3, "disagree": 0}, "on_each_pair's_order": {"agree": 3, "disagree": 0}, "mean_difference": -0.183, "mean_absolute_difference_as_percent_of_the_mean_size": 1.8, "mean_absolute_difference_in_changes_between_members_as_percent_of_their_mean_size": 1.7}, "r²SCAN-D4 against ωB97M-V": {"on_each_member's_sign": {"agree": 3, "disagree": 0}, "on_each_pair's_order": {"agree": 3, "disagree": 0}, "mean_difference": -0.223, "mean_absolute_difference_as_percent_of_the_mean_size": 2.2, "mean_absolute_difference_in_changes_between_members_as_percent_of_their_mean_size": 1.4}, "B2GP-PLYP-D3(BJ) against ωB97M-V": {"on_each_member's_sign": {"agree": 3, "disagree": 0}, "on_each_pair's_order": {"agree": 3, "disagree": 0}, "mean_difference": 0.01, "mean_absolute_difference_as_percent_of_the_mean_size": 0.2, "mean_absolute_difference_in_changes_between_members_as_percent_of_their_mean_size": 1.7}, "CCSD(T) against ωB97M-V": {"on_each_member's_sign": {"agree": 2, "disagree": 0}, "on_each_pair's_order": {"agree": 1, "disagree": 0}, "mean_difference": 0.09, "mean_absolute_difference_as_percent_of_the_mean_size": 0.8, "mean_absolute_difference_in_changes_between_members_as_percent_of_their_mean_size": 0.0}}}, {"quantity": "the adiabatic electron affinity, in eV", "methods_and_checks": ["Single points in PySCF, in a triple-zeta basis with diffuse functions (quadruple zeta for CCSD(T)), on ωB97X-D3(BJ) structures, with a shared spin–orbit shift and, unless the value is vertical, zero-point energy. A member may never have been made. Each ion has the lowest form that any start reached. Other isomers weren't searched for, and may lie lower. The check that follows covers only the members that are marked as within it. On 36 measured adiabatic electron affinities of transition metals' compounds (mostly oxides and carbonyls, with only two halides), ωB97M-V is off by a mean of 0.20 eV (9.8%), which passes the limit of 12% that was set beforehand, as do its trends."], "members": [{"member": "ZrF4(OH2) (X = F)", "note": "ZrF4(OH2)⁻ has 1 stretched or broken Zr–O bond (3.91 Å). Without the long bond, its pieces are ZrF4 (Hirshfeld charge -0.87) and OH2 (Hirshfeld charge -0.13). So this value isn't comparable with an intact ion's.", "ωB97M-V": 0.31, "PBE0-D3(BJ)": 0.37, "r²SCAN-D4": 0.36, "B2GP-PLYP-D3(BJ)": 0.31, "CCSD(T)": 0.31}, {"member": "ZrCl4(OH2) (X = Cl)", "ωB97M-V": 1.53, "PBE0-D3(BJ)": 1.42, "r²SCAN-D4": 1.34, "B2GP-PLYP-D3(BJ)": 1.34, "CCSD(T)": 1.4}, {"member": "Zr(OMe)4(OH2) (X = OMe, methoxo)", "note": "Zr(OMe)4(OH2)⁻ has 1 stretched or broken Zr–O bond (3.82 Å). Without the long bond, its pieces are C4H12O4Zr (Hirshfeld charge -0.85) and OH2 (Hirshfeld charge -0.15). So this value isn't comparable with an intact ion's. In ωB97M-V the anion lies above the neutral and a free electron, so it's at best metastable.", "ωB97M-V": -0.37, "PBE0-D3(BJ)": -0.28, "r²SCAN-D4": -0.22, "B2GP-PLYP-D3(BJ)": -0.43}], "agreement": {"margin": 0.05, "all methods": {"on_each_member's_sign": {"agree": 3, "disagree": 0}, "on_each_pair's_order": {"agree": 3, "disagree": 0}}, "PBE0-D3(BJ) against ωB97M-V": {"on_each_member's_sign": {"agree": 3, "disagree": 0}, "on_each_pair's_order": {"agree": 3, "disagree": 0}, "mean_difference": 0.0133, "mean_absolute_difference_as_percent_of_the_mean_size": 11.8, "mean_absolute_difference_in_changes_between_members_as_percent_of_their_mean_size": 10.5}, "r²SCAN-D4 against ωB97M-V": {"on_each_member's_sign": {"agree": 3, "disagree": 0}, "on_each_pair's_order": {"agree": 3, "disagree": 0}, "mean_difference": 0.00333, "mean_absolute_difference_as_percent_of_the_mean_size": 17.6, "mean_absolute_difference_in_changes_between_members_as_percent_of_their_mean_size": 17.9}, "B2GP-PLYP-D3(BJ) against ωB97M-V": {"on_each_member's_sign": {"agree": 3, "disagree": 0}, "on_each_pair's_order": {"agree": 3, "disagree": 0}, "mean_difference": -0.0833, "mean_absolute_difference_as_percent_of_the_mean_size": 11.3, "mean_absolute_difference_in_changes_between_members_as_percent_of_their_mean_size": 10.0}, "CCSD(T) against ωB97M-V": {"on_each_member's_sign": {"agree": 2, "disagree": 0}, "on_each_pair's_order": {"agree": 1, "disagree": 0}, "mean_difference": -0.065, "mean_absolute_difference_as_percent_of_the_mean_size": 7.1, "mean_absolute_difference_in_changes_between_members_as_percent_of_their_mean_size": 10.7}}}, {"quantity": "the peak of the total cross section for ionisation by electrons, in Å²", "methods_and_checks": ["The binary-encounter-Bethe (BEB) model, on PySCF's Hartree–Fock orbitals with its threshold moved to DFT's ionisation energy, or on G₀W₀'s levels from ωB97X-D3(BJ). Both have core potentials beyond Ne. On 1 measured peak cross section of a transition metal's compound, BEB on Hartree–Fock's levels is off by 0.30 Å² (2.0%), but that is too few to judge."], "members": [{"member": "ZrF4(OH2) (X = F)", "BEB on Hartree–Fock's levels": 9.05, "BEB on G₀W₀'s levels": 10.9}, {"member": "ZrCl4(OH2) (X = Cl)", "BEB on Hartree–Fock's levels": 17.9, "BEB on G₀W₀'s levels": 20.3}, {"member": "Zr(OMe)4(OH2) (X = OMe, methoxo)", "BEB on Hartree–Fock's levels": 23.9, "BEB on G₀W₀'s levels": 27.2}], "agreement": {"BEB on G₀W₀'s levels against BEB on Hartree–Fock's levels": {"on_each_member's_sign": {"agree": 3, "disagree": 0}, "on_each_pair's_order": {"agree": 3, "disagree": 0}, "mean_difference": 2.52, "mean_absolute_difference_as_percent_of_the_mean_size": 14.8, "mean_absolute_difference_in_changes_between_members_as_percent_of_their_mean_size": 9.8}}}, {"quantity": "the mean static electronic polarisability, in Å³", "methods_and_checks": ["ωB97M-V without its VV10 term, in PySCF, with all electrons in x2c-TZVPPall and diffuse functions. The polarisability is the electronic part alone, from the dipole in small static fields. The check that follows covers only the members that are marked as within it. On 16 measured polarisabilities (of hydrides, halides, three metallocenes and OsO4), ωB97M-V is off by a mean of 0.31 Å³ (3.6%), which passes the limit of 6% that was set beforehand, as do its trends."], "members": [{"member": "ZrF4(OH2) (X = F)", "ωB97M-V": 6.52}, {"member": "ZrCl4(OH2) (X = Cl)", "ωB97M-V": 15.7}, {"member": "Zr(OMe)4(OH2) (X = OMe, methoxo)", "ωB97M-V": 17.9}]}]}